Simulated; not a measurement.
{"material": "amorphous SiO₂/largely crystalline HfO₂ with an oxide layer of 75% Tb and 25% Sc", "family": "dipole layers between amorphous silica and largely crystalline hafnia", "design": {"dopant": "Sc", "codopant": "Tb", "share": 75}, "added_cations_1e14_per_cm2": {"Sc": 1.81, "Tb": 5.44}, "method": "Learned potentials made this structure. NEP89 quenched the two films, and PET-MAD relaxed them, and then, with every mass set to 25 u, melted the middle of the stack at 5000 K, held it at 3200 K for 4.5 ps, cooled it to 1400 K in 9 ps and then to 100 K, and relaxed it. r²SCAN in our DFT code at 500 eV (PAW, Γ point, dipole correction) then relaxed it for up to 12 steps, towards 0.12 eV/Å. Atoms tagged 0 stayed where the potentials put them, and those tagged 2 moved as one body. The undoped stacks' and crystalline oxides' values were calculated beforehand in our DFT code, with the same PAW files. A threshold shift is the vacuum step of a blank, which is the same stack with a layer of HfO₂, less this stack's. The learned potential is poor for open 4f shells, so it melted Y in place of Tb, and only the DFT relaxation tells the two apart. There Tb is trivalent, with its 4f electrons held in the core, so their levels are left out of the gap.", "check_against_measurements": "This method missed its check: for six elements, differences between mean shifts were 0.32 V off, where 0.25 was allowed and predicting no change gives 0.44. That supports a large change's direction, and not its size. The other quantities are unchecked. Measured with Sc alone, in other stacks: −0.05 V for a whole film of its oxide, with fixed charge taken out (Adachi et al., ECS Transactions 11(4), 157, 2007). No measured shift was compared for Tb.", "limits": "There is no silicon channel, gate metal or fixed charge, and the layer was put at the interface by hand. The potentials have no explicit long-range electrostatics. PET-MAD's energies favour large dipoles more than r²SCAN's do, so it probably exaggerates differences between layers. The slab's free faces can set its gap. The melt's height is fixed by an assumed volume for each oxide, which the added thickness mostly repeats.", "note": "This is one small glass. Its step scatters from glass to glass by 0.6 to 1.2 V, depending on the layer, so only the mean of many is a prediction. A state's shares are as our DFT code divides it among the atoms, and another division would give other shares.", "caution": "Some of these results are doubtful; see the notes after them.", "zero_of_the_shifts": "The blank only adds HfO₂ to HfO₂, which should shift nothing, yet its vacuum step lies 0.26 ± 0.05 V from that of the stack with no layer, for an unknown cause. So the zero of these shifts is unsure by about that much, and those from the blank were mostly more negative than the measured ones. This layer's mean shift is negative from the blank and positive from the stack with no layer, so the calculation doesn't show which way it moves a threshold.", "threshold_shift_of_all_cells_V": {"mean": -0.254, "standard_error": 0.078, "cells": 127, "mean_from_the_stack_with_no_layer": 0.014}, "r2SCAN": {"vacuum_step_hafnia_less_silica_eV": 0.236, "slab_gap_eV": 3.721, "highest_filled_state_shares": {"O": 0.95, "Si": 0.0, "Hf": 0.05, "Tb": 0.0, "Sc": 0.0}, "lowest_empty_state_shares": {"O": 0.61, "Si": 0.14, "Hf": 0.04, "Tb": 0.07, "Sc": 0.14}, "threshold_shift_V": -1.605, "largest_force_left_eV_per_angstrom": 0.104, "dopants": {"Sc": {"effective_coordination_number": 4.42, "oxygen_bond_angstrom": 2.053, "share_of_its_oxygens_on_Si": 0.22, "share_of_its_oxygens_on_Hf": 0.67}, "Tb": {"effective_coordination_number": 5.08, "oxygen_bond_angstrom": 2.283, "share_of_its_oxygens_on_Si": 0.32, "share_of_its_oxygens_on_Hf": 0.75}}, "Si_O_Si_bridges": 41, "oxygens_on_one_Si": 14, "O_O_bonds": 0}, "structure_from_the_learned_potentials": {"cell_angstrom": [10.5, 10.5, 29.0], "elements": "O O Si O O O O Si Si O O Si O O O Si O O Si Si Si O O Si O O O Si O O Si Si O O O O O Si Si O O O Si Si O O Si O O Si O O O O O O O O O Si O Si Si O O O O Si Si O O Si Hf O O O Hf Hf O O O Hf O Hf O Hf Hf O O Hf Hf O O O O Hf O O O O Hf Hf O Hf Hf O O O O O O O O O Hf Hf Hf Hf O O O O O Hf O O Hf O O O O Hf O O O Hf Hf O O O Hf O O O Tb O O Tb O O Tb Tb Sc O Sc O O O Tb Tb O O O O", "tags": "10001011101011000110110111110011001110110101000100010101111001010000100011221212111121222222212221121212211211221112122212211111111212221122122111111111111111111111", "positions_angstrom": [[9.766, 2.657, 10.592], [0.514, 7.755, 7.935], [7.578, 5.099, 5.974], [5.448, 2.96, 7.328], [10.043, 10.466, 11.018], [6.96, 9.418, 5.757], [10.211, 10.017, 15.706], [10.013, 6.546, 11.239], [2.675, 0.512, 9.402], [1.35, 4.02, 5.39], [3.872, 2.37, 11.767], [0.034, 3.964, 6.374], [1.303, 1.34, 9.619], [4.968, 0.216, 12.931], [3.249, 5.728, 5.62], [6.077, 6.374, 8.228], [7.47, 6.648, 5.4], [9.857, 6.272, 9.658], [10.23, 1.214, 9.962], [3.808, 7.034, 6.384], [9.787, 3.508, 12.021], [9.208, 5.186, 11.83], [5.039, 7.69, 5.555], [5.051, 9.744, 17.593], [1.07, 6.692, 11.659], [7.716, 9.646, 10.277], [5.784, 0.955, 10.536], [4.203, 3.852, 11.264], [6.71, 7.757, 7.661], [0.316, 5.029, 7.565], [6.385, 10.285, 9.596], [4.504, 0.875, 11.586], [4.504, 6.445, 7.758], [2.979, 3.756, 7.461], [9.232, 3.543, 17.524], [3.299, 0.054, 10.82], [9.131, 7.857, 11.643], [4.164, 3.02, 8.285], [0.55, 9.055, 16.725], [4.199, 8.356, 17.714], [4.05, 3.232, 5.137], [1.976, 6.04, 9.305], [5.555, 2.891, 5.722], [8.78, 9.526, 11.499], [9.461, 0.794, 8.568], [3.743, 1.508, 8.693], [9.966, 0.881, 7.038], [5.292, 9.049, 9.624], [0.534, 10.145, 6.726], [2.902, 4.169, 5.87], [2.411, 9.718, 8.465], [6.005, 6.473, 9.866], [6.595, 4.036, 5.21], [5.317, 4.464, 12.291], [0.008, 2.388, 6.762], [8.313, 10.066, 12.925], [3.609, 7.358, 10.848], [0.731, 3.75, 12.614], [2.946, 4.858, 11.434], [0.559, 6.25, 8.576], [9.084, 4.483, 5.808], [5.142, 7.787, 10.6], [1.488, 8.949, 7.38], [4.579, 3.823, 9.664], [8.576, 0.774, 6.228], [6.12, 1.372, 5.547], [6.996, 5.216, 7.509], [7.029, 0.372, 6.483], [2.43, 6.248, 10.841], [2.605, 8.134, 6.494], [6.599, 0.377, 8.107], [6.583, 7.89, 6.036], [8.23, 9.768, 16.514], [2.726, 8.929, 20.162], [6.524, 5.514, 23.855], [1.605, 0.266, 22.049], [3.434, 7.285, 15.988], [2.716, 9.012, 22.331], [1.544, 4.118, 17.079], [9.382, 3.764, 21.85], [0.467, 0.568, 19.473], [0.722, 5.921, 17.184], [7.694, 8.328, 15.26], [2.376, 3.738, 19.094], [4.082, 2.015, 23.819], [2.424, 0.219, 19.28], [0.13, 0.262, 23.436], [4.135, 0.266, 21.855], [9.33, 2.015, 23.81], [2.719, 2.015, 22.34], [7.966, 5.513, 22.327], [9.329, 5.518, 23.806], [6.526, 9.008, 23.855], [0.474, 3.224, 19.39], [1.273, 2.014, 23.863], [5.381, 0.26, 23.44], [4.132, 3.762, 21.856], [8.279, 8.997, 20.111], [4.369, 8.18, 14.622], [6.851, 3.761, 22.048], [3.544, 7.156, 19.527], [5.379, 7.26, 23.433], [6.698, 4.218, 16.01], [5.38, 3.761, 23.441], [7.968, 2.012, 22.333], [8.091, 5.548, 20.253], [7.634, 6.477, 17.745], [1.602, 3.763, 22.05], [2.562, 6.431, 17.876], [4.366, 3.714, 18.327], [9.38, 7.262, 21.844], [6.852, 0.262, 22.046], [10.213, 5.911, 18.881], [5.325, 6.412, 19.401], [5.038, 4.82, 14.714], [0.127, 3.763, 23.438], [5.947, 5.224, 18.012], [2.716, 5.515, 22.333], [1.272, 5.516, 23.857], [9.384, 0.267, 21.848], [6.689, 5.918, 13.978], [4.13, 7.261, 21.849], [6.525, 2.01, 23.859], [4.212, 1.897, 16.682], [8.12, 2.007, 20.219], [4.616, 10.496, 16.189], [9.097, 0.295, 19.746], [8.825, 0.851, 17.828], [4.101, 3.07, 15.109], [7.018, 3.723, 18.8], [6.635, 9.499, 17.691], [0.127, 7.263, 23.43], [2.498, 1.818, 17.721], [1.599, 7.264, 22.038], [4.082, 9.011, 23.805], [7.966, 9.012, 22.325], [9.056, 3.877, 19.534], [0.215, 2.218, 15.113], [6.85, 7.262, 22.038], [1.274, 9.01, 23.855], [8.707, 7.165, 19.3], [9.331, 9.014, 23.801], [4.08, 5.516, 23.811], [4.49, 0.241, 18.792], [1.354, 4.052, 14.625], [10.231, 5.522, 15.461], [5.028, 6.024, 16.361], [6.966, 5.803, 11.948], [2.988, 2.066, 20.181], [7.818, 0.947, 15.41], [6.053, 9.16, 13.85], [5.482, 2.28, 19.673], [7.606, 2.595, 16.854], [9.746, 8.457, 17.644], [9.272, 1.176, 14.095], [3.11, 5.594, 14.757], [1.648, 9.876, 17.541], [8.752, 2.78, 13.003], [0.31, 1.956, 17.284], [8.091, 6.162, 15.603], [5.994, 7.836, 11.963], [1.287, 7.745, 16.076], [5.97, 1.811, 17.56], [2.683, 5.421, 20.203]]}, "structure_after_r2SCAN": {"cell_angstrom": [10.5, 10.5, 29.0], "elements": "O O Si O O O O Si Si O O Si O O O Si O O Si Si Si O O Si O O O Si O O Si Si O O O O O Si Si O O O Si Si O O Si O O Si O O O O O O O O O Si O Si Si O O O O Si Si O O Si Hf O O O Hf Hf O O O Hf O Hf O Hf Hf O O Hf Hf O O O O Hf O O O O Hf Hf O Hf Hf O O O O O O O O O Hf Hf Hf Hf O O O O O Hf O O Hf O O O O Hf O O O Hf Hf O O O Hf O O O Tb O O Tb O O Tb Tb Sc O Sc O O O Tb Tb O O O O", "tags": "10001011101011000110110111110011001110110101000100010101111001010000100011221212111121222222212221121212211211221112122212211111111212221122122111111111111111111111", "positions_angstrom": [[9.729, 2.57, 10.604], [0.514, 7.755, 7.935], [7.578, 5.099, 5.974], [5.448, 2.96, 7.328], [10.057, 10.358, 10.978], [6.96, 9.418, 5.757], [10.397, 9.648, 15.542], [10.046, 6.437, 11.252], [2.682, 0.505, 9.409], [1.35, 4.02, 5.39], [3.88, 2.341, 11.723], [0.034, 3.964, 6.374], [1.3, 1.312, 9.632], [4.944, 0.187, 12.945], [3.249, 5.728, 5.62], [6.077, 6.374, 8.228], [7.47, 6.648, 5.4], [9.875, 6.194, 9.664], [10.23, 1.152, 9.974], [3.808, 7.034, 6.384], [9.83, 3.376, 12.061], [9.281, 5.073, 11.86], [5.039, 7.69, 5.555], [5.258, 9.388, 17.487], [1.094, 6.65, 11.656], [7.74, 9.569, 10.199], [5.81, 0.903, 10.552], [4.225, 3.824, 11.231], [6.71, 7.757, 7.661], [0.316, 5.029, 7.565], [6.393, 10.242, 9.59], [4.515, 0.838, 11.589], [4.504, 6.445, 7.758], [2.979, 3.756, 7.461], [9.382, 3.102, 17.437], [3.308, 0.029, 10.814], [9.122, 7.741, 11.593], [4.164, 3.02, 8.285], [0.756, 8.671, 16.53], [4.388, 8.014, 17.588], [4.05, 3.232, 5.137], [1.991, 6.073, 9.29], [5.555, 2.891, 5.722], [8.783, 9.403, 11.433], [9.461, 0.794, 8.568], [3.743, 1.508, 8.693], [9.966, 0.881, 7.038], [5.292, 9.018, 9.635], [0.534, 10.145, 6.726], [2.902, 4.169, 5.87], [2.411, 9.718, 8.465], [6.0, 6.46, 9.856], [6.595, 4.036, 5.21], [5.377, 4.391, 12.212], [0.008, 2.388, 6.762], [8.31, 9.92, 12.855], [3.636, 7.334, 10.881], [0.813, 3.568, 12.557], [2.964, 4.822, 11.393], [0.559, 6.25, 8.576], [9.084, 4.483, 5.808], [5.172, 7.767, 10.642], [1.488, 8.949, 7.38], [4.597, 3.824, 9.633], [8.576, 0.774, 6.228], [6.12, 1.372, 5.547], [6.996, 5.216, 7.509], [7.029, 0.372, 6.483], [2.458, 6.228, 10.836], [2.605, 8.134, 6.494], [6.599, 0.377, 8.107], [6.583, 7.89, 6.036], [8.453, 9.322, 16.411], [2.906, 8.509, 20.055], [6.72, 5.068, 23.751], [1.801, -0.18, 21.945], [3.635, 6.955, 15.869], [2.912, 8.567, 22.227], [1.715, 3.771, 17.026], [9.577, 3.318, 21.746], [0.662, 0.121, 19.387], [0.916, 5.595, 17.1], [7.848, 7.968, 15.113], [2.527, 3.304, 19.017], [4.277, 1.57, 23.715], [2.606, -0.215, 19.162], [0.325, -0.184, 23.332], [4.331, -0.179, 21.751], [9.526, 1.57, 23.706], [2.914, 1.57, 22.236], [8.162, 5.067, 22.223], [9.524, 5.072, 23.702], [6.721, 8.563, 23.751], [0.634, 2.766, 19.282], [1.468, 1.568, 23.759], [5.576, -0.186, 23.336], [4.328, 3.317, 21.752], [8.494, 8.559, 19.986], [4.561, 7.897, 14.532], [7.047, 3.315, 21.944], [3.729, 6.743, 19.426], [5.575, 6.815, 23.329], [6.816, 3.785, 15.955], [5.575, 3.316, 23.337], [8.163, 1.567, 22.229], [8.275, 5.112, 20.157], [7.8, 6.052, 17.659], [1.798, 3.318, 21.946], [2.734, 6.129, 17.764], [4.523, 3.278, 18.204], [9.575, 6.816, 21.74], [7.048, -0.184, 21.942], [10.401, 5.496, 18.782], [5.504, 6.004, 19.275], [5.199, 4.459, 14.64], [0.323, 3.318, 23.334], [6.11, 4.793, 17.903], [2.912, 5.069, 22.229], [1.467, 5.07, 23.753], [9.579, -0.179, 21.744], [6.859, 5.515, 13.953], [4.326, 6.815, 21.745], [6.72, 1.564, 23.755], [4.393, 1.598, 16.633], [8.299, 1.565, 20.11], [4.868, 10.175, 16.073], [9.296, -0.137, 19.656], [9.031, 0.399, 17.729], [4.204, 2.732, 15.041], [7.182, 3.312, 18.736], [6.834, 9.099, 17.561], [0.323, 6.817, 23.326], [2.674, 1.416, 17.616], [1.794, 6.818, 21.934], [4.278, 8.566, 23.702], [8.162, 8.566, 22.221], [9.226, 3.436, 19.447], [0.362, 1.86, 15.004], [7.046, 6.817, 21.934], [1.469, 8.564, 23.751], [8.882, 6.712, 19.218], [9.527, 8.568, 23.697], [4.276, 5.07, 23.707], [4.683, -0.161, 18.707], [1.569, 3.7, 14.576], [10.448, 5.155, 15.383], [5.194, 5.657, 16.277], [7.036, 5.794, 11.94], [3.169, 1.629, 20.071], [7.931, 0.52, 15.33], [6.106, 9.232, 14.0], [5.657, 1.845, 19.648], [7.759, 2.16, 16.792], [9.964, 7.981, 17.413], [9.392, 0.895, 14.026], [3.307, 5.268, 14.639], [1.81, 9.505, 17.392], [8.846, 2.602, 13.054], [0.484, 1.519, 17.181], [8.292, 5.801, 15.533], [6.044, 7.814, 11.988], [1.52, 7.388, 15.875], [6.148, 1.394, 17.526], [2.869, 4.998, 20.079]]}, "notes_on_the_results": {"known_limit": "Where our DFT code holds a lanthanide's 4f shell in the core, it uses pslibrary's PAW files with an added f projector. That projector was set by agreement with VASP, so a repeat in VASP isn't wholly independent. "}, "run_times": ["melt and quench of 2 cells with the learned potential PET-MAD, 64 runs (164 atoms): 1,965 to 4,419 s each on 4 vCPUs (AMD EPYC, Intel Xeon).", "r²SCAN relaxation in our DFT code, 128 runs (164 atoms): 109 to 863 s each on 16 vCPUs (AMD EPYC, Intel Xeon).", "HSE06 single point in our DFT code, 4 runs (164 atoms): 542 to 845 s each on 16 vCPUs (AMD EPYC, Intel Xeon)."]}